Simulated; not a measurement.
{"film": "amorphous In–Ga–Zn oxide (In:Ga:Zn = 1:3:2)", "defect": "an oxygen vacancy", "method": "Plane-wave PAW DFT in VASP 6.6.1, with the potentials In_d, Ga_d_GW, Zn, O and H, at 450 eV, in a periodic amorphous cell of about 72 metal atoms, made self-consistent at the one k-point (¼, ¼, ¼). Each run begins with a rough one in PBEsol, which in a charged cell gives a BRMIX warning, as it starts from neutral atoms. Every run is a single point at a structure that r²SCAN relaxed in our DFT code, in a cell that a learned potential had quenched. A defect's structure is a minimum from a search about one site. It needn't be the lowest there, nor its charge the stable one. The cell has one defect for about 100 O, and a uniform background cancels any charge. Its O are matched to the perfect film's by the least movement, which also names any vacant site, and a distance from the defect is from the nearest of that site and its H. r²SCAN and LAK are meta-GGAs, and HSE06 is a screened hybrid. A hyperfine coupling, as ESR or ENDOR sees it, is between the cell's one unpaired electron and a nucleus, with the atoms at rest, scalar relativity and no spin–orbit coupling. It has an isotropic (Fermi contact) part and a dipolar one, and its principal values include both. The core's polarisation is included for O, and left out for the metals. The nuclear g-factors are 5.586 for ¹H, −0.758 for ¹⁷O, 1.231 for ¹¹⁵In, 1.344 for ⁶⁹Ga and 0.350 for ⁶⁷Zn, from PySCF's table. An atom's spin is that within its own sphere, so the atoms' spins add up to less than one, and H's small sphere holds only about 37% of a neutral H atom's. The spread is the share of the atoms over which the spin lies, by the participation ratio of their spins' sizes. The pattern's standard deviation is that in field of all the ESR lines together, resolved splittings included, from the couplings of all the cell's In, Ga and H, taken as those isotopes, over all directions, at a g of 2 and in a much greater field. It isn't one line's width, and where one nucleus gives most of it, ESR may see separate lines. In, Ga and Zn count as bonded to O within 2.65, 2.35 and 2.5 Å, and to H within 2.45, 2.2 and 2.25, and H to O within 1.3.", "film's_making": "The film is modelled by 8 cubic, periodic and stoichiometric cells of 168 atoms, with no surface and no hydrogen of their own. A learned potential cooled each from a melt, at 10 K/ps from 1,900 to 700 K, at no pressure. r²SCAN relaxed the cells to zero pressure, though a cube keeps a shear stress of about 1 GPa, and aged them: it put a vacancy (neutral, and +2) or a proton at each O, or a hydride beside each metal atom, relaxed, undid that and relaxed again, and kept any form that was over 0.04 eV lower with no O–O or metal–metal bond. A wider search can still find lower ones. A sputtered or ALD film isn't made so, and its structure may differ.", "known_errors": "Such a form is almost never the stable one, and many sites have none. Of about 2,100, 99% lay over the mean of the two neighbouring charges in HSE06, and a neutral H atom by 1.7 to 3.2 eV. In eight small radicals in r²SCAN, each element's largest principal values were on average within 3% of those of PySCF with all electrons. In another, whose spin lies in a p orbital of O, r²SCAN's isotropic part there was 50% too large, and HSE06's 4%. At a Zn with spin in its d shell, the core's term that is left out can exceed the isotropic coupling. In six defects' cells in r²SCAN, four k-points moved the largest isotropic coupling by at most 3%, though in three the gap closed, so a larger cell, which wasn't tried, might not hold the electron so. LAK's and HSE06's values are at r²SCAN's structure, and would differ at their own. No second code has repeated a film.", "lab_check": "Against the largest principal values at ten nuclei, of interstitial Zn in ZnSe, H in CaF₂, muonium in MgO and the radicals ZnH, GaO and InO, HSE06's median miss was 5%, with eight within 30%, which passes our bars of 15% and three quarters. r²SCAN's was 5%, and LAK's 6%. But the only Ga and In among them, in GaO and InO, were 46 and 68% too small in HSE06, 30 and 44% in r²SCAN, and 10 and 12% in LAK. We found no measured coupling of a vacancy, or in a film.", "series": "Hyperfine couplings: oxygen vacancies in amorphous In–Ga–Zn oxide (In:Ga:Zn = 1:3:2)", "cell": {"name": "cell 8, site 142", "atoms_with_no_defect": "In12 Ga36 Zn24 O96", "side_Å": 12.84, "film's_density_g/cm³": 5.48}, "charge": "+1", "metals_about_the_vacant_site_in_the_perfect_film": "Ga3", "electrons": "one more than O²⁻, OH⁻, H⁻ and H₂ need", "spin's_spread": {"r²SCAN": 0.044, "LAK": 0.043, "HSE06": 0.039}, "atom_with_the_most_spin_in_its_sphere": {"r²SCAN": "Ga 42", "LAK": "Ga 42", "HSE06": "Ga 42"}, "nuclei,_which_are_any_H_and_the_atoms_with_the_most_spin_or_contact_density": [{"nucleus": "⁶⁹Ga of atom 42", "neighbours": "O at 1.84, 1.84 and 1.90 Å; nearest metal Ga at 2.73 Å", "from_the_defect_Å": 2.52, "in_the_perfect_film": "O at 1.82, 1.84, 1.85 and 1.86 Å; nearest metal Ga at 3.00 Å", "moved_from_there_Å": 0.75, "spin_in_s,_p_and_d": {"r²SCAN": "0.100 0.100 0.010", "LAK": "0.103 0.102 0.009", "HSE06": "0.104 0.104 0.012"}, "isotropic_coupling_MHz": {"r²SCAN": 1953, "LAK": 1999, "HSE06": 1987}, "principal_values_MHz": {"r²SCAN": [1886, 1889, 2083], "LAK": [1927, 1930, 2140], "HSE06": [1918, 1920, 2123]}}, {"nucleus": "¹⁷O of atom 76", "neighbours_(and_how_many_O_each_metal_has)": "Ga at 1.86 Å (4 O), Ga at 1.96 Å (5 O), Ga at 1.98 Å (4 O)", "from_the_defect_Å": 5.26, "in_the_perfect_film": "Ga at 1.84 Å (4 O), Ga at 1.85 Å (4 O), Ga at 1.96 Å (5 O)", "moved_from_there_Å": 0.16, "spin_in_s,_p_and_d": {"r²SCAN": "0.010 0.096 0.000", "LAK": "0.010 0.098 0.000", "HSE06": "0.010 0.094 0.000"}, "isotropic_coupling_MHz": {"r²SCAN": -85, "LAK": -90, "HSE06": -85}, "principal_values_MHz": {"r²SCAN": [-66, -66, -123], "LAK": [-72, -72, -127], "HSE06": [-66, -66, -123]}}, {"nucleus": "⁶⁹Ga of atom 41", "neighbours": "O at 1.80, 1.85, 1.98 and 2.07 Å; nearest metal Ga at 2.73 Å", "from_the_defect_Å": 4.94, "in_the_perfect_film": "O at 1.80, 1.84, 1.84 and 1.87 Å; nearest metal Ga at 2.80 Å", "moved_from_there_Å": 0.36, "spin_in_s,_p_and_d": {"r²SCAN": "0.025 0.050 0.016", "LAK": "0.025 0.049 0.015", "HSE06": "0.028 0.054 0.017"}, "isotropic_coupling_MHz": {"r²SCAN": 461, "LAK": 446, "HSE06": 496}, "principal_values_MHz": {"r²SCAN": [422, 422, 539], "LAK": [403, 405, 530], "HSE06": [456, 456, 577]}}, {"nucleus": "¹⁷O of atom 96", "neighbours_(and_how_many_O_each_metal_has)": "Ga at 1.88 Å (4 O), Ga at 1.90 Å (3 O), Ga at 1.91 Å (4 O)", "from_the_defect_Å": 1.79, "in_the_perfect_film": "Ga at 1.85 Å (4 O), Ga at 1.87 Å (4 O), Ga at 1.89 Å (4 O)", "moved_from_there_Å": 1.51, "spin_in_s,_p_and_d": {"r²SCAN": "0.009 0.058 0.000", "LAK": "0.009 0.060 0.000", "HSE06": "0.009 0.056 0.000"}, "isotropic_coupling_MHz": {"r²SCAN": -80, "LAK": -82, "HSE06": -80}, "principal_values_MHz": {"r²SCAN": [-68, -69, -104], "LAK": [-70, -70, -104], "HSE06": [-68, -69, -104]}}, {"nucleus": "⁶⁹Ga of atom 14", "neighbours": "O at 1.78, 1.80, 1.88 and 2.01 Å; nearest metal Ga at 2.80 Å", "from_the_defect_Å": 2.1, "in_the_perfect_film": "O at 1.78, 1.83, 1.84 and 1.88 Å; nearest metal In at 2.92 Å", "moved_from_there_Å": 0.46, "spin_in_s,_p_and_d": {"r²SCAN": "0.005 0.006 0.001", "LAK": "0.005 0.006 0.001", "HSE06": "0.005 0.006 0.001"}, "isotropic_coupling_MHz": {"r²SCAN": 105, "LAK": 94, "HSE06": 93}, "principal_values_MHz": {"r²SCAN": [100, 101, 113], "LAK": [89, 90, 103], "HSE06": [89, 90, 102]}}, {"nucleus": "¹¹⁵In of atom 4", "neighbours": "O at 2.04, 2.15, 2.18, 2.20, 2.24 and 2.36 Å; nearest metal Ga at 2.92 Å", "from_the_defect_Å": 3.67, "in_the_perfect_film": "O at 2.05, 2.16, 2.18, 2.21, 2.24 and 2.45 Å; nearest metal Ga at 2.93 Å", "moved_from_there_Å": 0.1, "spin_in_s,_p_and_d": {"r²SCAN": "0.002 0.002 0.001", "LAK": "0.002 0.002 0.001", "HSE06": "0.002 0.002 0.001"}, "isotropic_coupling_MHz": {"r²SCAN": 63.3, "LAK": 52.6, "HSE06": 55.6}, "principal_values_MHz": {"r²SCAN": [60.9, 61.4, 67.6], "LAK": [50.1, 50.5, 57.2], "HSE06": [53.3, 53.5, 59.9]}}], "ESR_pattern's_standard_deviation_mT": {"whole": {"r²SCAN": 80.7, "LAK": 82.2, "HSE06": 82.2}, "without_the_nucleus_that_adds_most": {"r²SCAN": 20.3, "LAK": 19.3, "HSE06": 21.2}}, "run_times": ["r²SCAN single point with spin, and hyperfine couplings, in VASP (167 atoms): 2,336 s on 16 vCPUs (Intel Xeon).", "LAK single point with spin, and hyperfine couplings, in VASP (167 atoms): 2,285 s on 16 vCPUs (AMD EPYC).", "HSE06 single point with spin, and hyperfine couplings, in VASP (167 atoms): 3,593 s on 32 vCPUs (AMD EPYC)."]}